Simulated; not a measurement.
{"formula": "ZnSiAsP", "space_group": "I2_12_12_1", "property": "point defect", "of": {"defect": "Al on Si's site"}, "method": {"name": "HSE06 supercell at one k-point, with the atoms held where r²SCAN left them after a search in PBEsol, and corrected for its size", "program": "VASP 6.6.1, with our DFT code for the band gap and the permittivities, and pydefect 0.10.1 for the correction"}, "notes": ["Charges from +1 to −1 were calculated, in a supercell of 48 atoms whose images lie 10.2 Å apart. There, at one mean-value k-point, away from Γ, VASP relaxed nine defect structures with PBEsol, and then, with r²SCAN, the best at each charge that the defect held. A relaxation stops, often at its first step in the second functional, once it is predicted to gain under 4 meV more in the first or 8 meV in the second, and that gain is counted. One that runs out of steps may have up to 50 meV left. The size correction (after Kumagai and Oba) uses a static permittivity of 11.9.", "Only the nearest neighbours are listed, so longer bonds may be left out.", "A shallow level's depth isn't the hybrid's own, since the model takes its mass and permittivity from the study in r²SCAN.", "The remaining notes are on the crystal's structure and ground state.", "The gap in r²SCAN is typically 20 to 30% too narrow, by our tests."], "caution": "Some of these results are doubtful; see the notes after them.", "values": {"host_band_gap_eV": 1.81, "stable_charges": [0, -1], "transition_levels": [{"charges": "0/-1", "above_valence_band_eV": 0.04, "below_conduction_band_eV": 1.78, "kind": "shallow acceptor"}]}, "structure": {"cell": {"a": 5.471, "b": 5.509, "c": 10.694}, "sites": [["Zn", "4c", 0, 0.25, 0.1175], ["Si", "4c", 0, 0.25, 0.6213], ["As", "4a", 0.26, 0, 0.25], ["P", "4b", 0.25, 0.5197, 0]], "relaxed_in": "r²SCAN", "starting_structure": "a calculated one from the Materials Project"}, "ground_state": {"method": "r²SCAN", "program": "our DFT code", "energy_above_hull_meV_per_atom": 8, "magnetic_order": "none"}, "notes_on_the_results": {"notes": ["VASP then ran HSE06 on two of the defect's structures and on the perfect cell, with the atoms held. Those are the states that were stable in r²SCAN or might become so, and the hybrid hasn't tested any other charge. The valence-band top is the perfect cell's highest level, moved by r²SCAN's step from its k-point to the true top, and the gap of 1.8 eV is HSE06's by our DFT code.", "As the Fermi level rises through the gap, the defect's charge goes from 0 to −1. (0/−1) is shallow: no deeper state of its hole was found, and a hydrogen-like model with a calculated band mass of 0.41 free-electron masses binds it by roughly 0.039 eV. No positive state was found to be stable in the gap.", "Counting from the valence-band top, the study from r²SCAN's energies, in the same gap, has (0/−1) shallow, about 0.039 eV from the valence-band top by a hydrogen-like model.", "At a charge of −1, it has 2 P at 2.34 Å and 2 As at 2.41 Å, where Si had 2 P at 2.27 Å and 2 As at 2.35 Å.", "In HSE06 some of the charge is in a band at a charge of 0, so that state is left out.", "These further numbers aren't settled. A state at a charge of 0 isn't counted, since some of the charge is in a band. If it is counted, then by HSE06's own states, at 0 and −1, (0/−1) lies 0.22 eV above the valence-band top. The energy of so spread a hole depends on the cell. At its one k-point, the perfect crystal's highest filled level lies 0.15 eV below the valence-band top, and the hole gains up to 0.14 eV by exchange with itself."], "on_the_method": {"known_error": "Only two deep acceptors' levels were checked, which were 0.06 and 0.13 eV deeper than measured."}}, "run_times": {"this_property": ["Our DFT code, r²SCAN single point (8 atoms, 72 k-points): 11 s on 4 vCPUs (Intel Xeon Platinum 8259CL).", "Our DFT code, HSE06 single point with band energies (8 atoms, 5×5×5 k-mesh, bands at 3 k-points): 69 s on 16 vCPUs (AMD EPYC).", "Our DFT code, r²SCAN single point with band energies (8 atoms, 128 k-points, bands at 4 k-points): 10 s on 4 vCPUs (AMD EPYC).", "Our DFT code, r²SCAN DFPT Γ-point phonons, permittivity and Born charges with their ground state (8 atoms, 128 k-points, 432-point k-mesh for the density and further k-points of its own for the field's response): 43 s on 16 vCPUs (AMD EPYC).", "pydefect, finite-size charge corrections, 9 runs: 2 s each on 4 vCPUs, summing to 18 s.", "Its runs, timed or not, include those on the perfect crystal, and the semilocal search for the defect's structures."]}}